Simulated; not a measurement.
{"formula": "Mg2TcO4", "space_group": "Imm2", "property": "band gap", "method": {"name": "HSE06, without phonons or spin–orbit coupling", "program": "dft", "known_error": "In our one test on a magnet of a 4d or 5d metal HSE06's gap was about 2 eV wider than the measured one, and in 44 magnetic insulators of 3d metals it missed by 0.7 eV on average."}, "notes": ["Whether the gap is direct is judged in the zone of the magnetic cell, which is twice as large as the crystal's primitive cell and folds its bands.", "Excitations within a partly filled d shell can absorb light far below this gap.", "The remaining notes are on the crystal's structure and ground state.", "r²SCAN can choose the wrong magnetic order, or give one to a crystal that really has none."], "structure": {"cell": {"a": 5.771, "b": 6.042, "c": 8.735}, "sites": [["Mg", "2a", 0, 0, 0], ["Mg", "2b", 0, 0.5, 0.2304], ["Mg", "4d", 0, 0.2446, 0.6015], ["Tc", "4c", 0.2741, 0, 0.3567], ["O", "4c", 0.244, 0, 0.5845], ["O", "4c", 0.2707, 0, 0.1286], ["O", "4d", 0, 0.223, 0.3617], ["O", "4d", 0, 0.2449, 0.8476]], "relaxed_in": "r²SCAN", "starting_structure": "a calculated one from the Materials Project"}, "values": {"band_gap_eV": 3.14, "gap_type": "indirect", "least_direct_gap_eV": 3.24}, "ground_state": {"method": "r²SCAN", "program": "dft", "energy_above_hull_meV_per_atom": 0, "band_gap_eV": 1.73, "magnetic_order": "antiferromagnetic"}, "notes_on_the_results": {"notes": ["The remaining notes are on the crystal's structure and ground state.", "The crystal's relaxation began in space group Imma with 14 atoms in the primitive cell, and didn't keep that symmetry."]}, "run_times": {"this_property": ["HSE06 single point with band energies (28 atoms, 30 k-points, bands at 5 k-points, spin-polarised): 2.6 min on 16 vCPUs (Intel Xeon)."]}}